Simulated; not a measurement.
{"property": "how strain changes a hop's barrier", "host": "anatase TiO2", "formula": "TiO2", "defect": "an interstitial Cl", "symbol": "Cl_i", "method": "Plane-wave PAW DFT, in a supercell of 162 sites with one k-point away from Γ, Gaussian smearing of 0.01 eV and no symmetry, at 0 K and without vibrations, dispersion or spin–orbit coupling. The starts are the lowest form and the highest saddle of the lowest path for long-range travel that a search with elastic bands had found in r²SCAN, without strain and with an older build. r²SCAN relaxed the atoms to 0.005 eV/Å without strain, and to 0.01 at each strain of the series. The saddle, to twice those forces, came from a minimum-mode search that tested its curvature and order once but not its ends, and was mostly followed by relaxations across that mode and our own Newton steps along it. HSE06 and PBEsol each moved the atoms again, without strain. Each method has its own lattice and elastic constants, and its cutoff's middle is 570 eV in r²SCAN, 510 eV in HSE06 and 510 eV in PBEsol. Each relaxed cell was searched for lower electronic states. A strained one starts from the unstrained structure and magnetic order, so another form may come lower under strain. Dipoles come from the stress less the perfect supercell's, averaged over the defect's own symmetry. Charged formation energies have Kumagai and Oba's correction, with r²SCAN's static permittivity and its slope in the strain. Their dipoles take the band edge's own slope, in place of the program's estimated offset. A barrier is a plain difference of energies.", "known_error": "This kind missed its check against measurements. The main methods missed five measured migration volumes, all small, by 93% of their mean size on average. Only one was in a host with a gap, germanium, where r²SCAN has the right sign but over twice the size. No saddle's anisotropy was checked. A migration volume can depend on the supercell's size, mostly in oxides and Ge. In r²SCAN a larger supercell changed 13 of 77 migration volumes by over 10% and 0.5 Å³, with a median of 19% among those. Ten of them were among the 32 in oxides, and two among the five in Ge.", "definitions": "Strain and stress are positive in tension. The conventional cell's a lies along x and its b in the plane of x and y, and tensors are listed as xx, yy, zz, yz, xz and xy. The elastic dipole is minus the formation energy's slope in the strain, with the atoms' chemical potentials fixed. The relaxation volume is that energy's slope in the pressure, where 1 Å³ is 6.24 meV/GPa. It's the crystal's change of volume at a fixed number of sites. An atom's listed neighbours are only its nearest, and may leave out bonds that are over about a tenth longer. A charged defect's values depend on where its electrons go, and have the Fermi level tied to the valence band's top unless they name the conduction band. Where a strain splits either edge, dipoles and slopes take its mean. The barrier is the saddle's energy over the lowest form's, which needn't lie beside it, and leaves out the defect's formation. The migration dipole is the saddle's less the mean over the lowest form's orientations, and a positive migration volume means that pressure raises the barrier. Under biaxial strain the crystal is a film on the named plane with a free face, and under uniaxial stress a bar along the named direction with free sides, both by linear elasticity. Slopes are for the printed orientation under each equivalent plane or direction. The series takes at each sign the one that lowers the energy most, as if the defect could turn, and does so for the form and the saddle separately, so it gives the easiest copy of this hop, which needn't be enough for long-range travel. The barrier's slopes hold only while a strain splits the lowest form's orientations by less than kT.", "notes": ["This host's static permittivity grows quickly under tension, and its inverse is extrapolated linearly, so charged states' values there are less sure.", "In its lowest form the added Cl has taken a site of O, and the lattice nearby has made room for the O that it ousted.", "Another saddle on the path lay within 0.15 eV of this one, and could become the highest under strain.", "Another form lay within 0.15 eV of the lowest, and could fall below it under strain.", "Another path's top lay within 0.15 eV of this saddle, and could come lower under strain.", "This charge needn't be the stable one at a given Fermi level.", "Without strain, one such path runs only within one plane, or any equivalent one, and the search found none as low that spreads further.", "At a biaxial strain of +2% in r²SCAN, the lowest form may have changed its form, as an atom moved 0.59 Å and its energy is 46 meV lower than the stresses account for.", "At a biaxial strain of -2% in r²SCAN, the saddle may have changed its form, as an atom moved 0.57 Å.", "At a biaxial strain of -1% in r²SCAN, the saddle may have changed its form, as an atom moved 0.44 Å."], "host_crystal": {"space_group": "I4_1/amd", "a_b_c_Å": {"r²SCAN": [3.777, 3.777, 9.581], "HSE06": [3.759, 3.759, 9.586], "PBEsol": [3.77, 3.77, 9.553]}, "volume_per_atom_Å3": {"r²SCAN": 11.39, "HSE06": 11.29, "PBEsol": 11.31}, "bulk_modulus_GPa": {"r²SCAN": 189, "HSE06": 201, "PBEsol": 181}, "elastic_constants_in_r²SCAN_GPa": {"C11": 363, "C12": 159, "C13": 152, "C33": 209, "C44": 51, "C66": 65}, "band_gap_eV": {"r²SCAN": 2.52, "HSE06": 3.71, "PBEsol": 2.1}, "gap_under_pressure_meV_per_GPa": {"r²SCAN": -3.4, "HSE06": -1.3, "PBEsol": -7.5}}, "lowest_form": {"charge": -1, "net_spin_μB": 0, "structure_in_r²SCAN": {"point_group_within_0.1_Å": "1", "in_words": "One Cl has 3 Ti at 2.38 to 2.48 Å and 4 O at 2.71 to 2.79 Å, and lies 0.35 Å from a site of O, which in the perfect crystal has 3 neighbours at a mean 1.95 Å. One Ti lies between the sites, with 5 O at 1.82 to 2.02 Å and 1 Cl at 2.48 Å. One O has 2 Ti at 1.83 to 1.95 Å and 1 Ti at 2.28 Å, and lies 0.58 Å from a site of O, which in the perfect crystal has 3 neighbours at a mean 1.95 Å. A site of Ti, which in the perfect crystal has 6 neighbours at a mean 1.95 Å, is empty, with 1 Cl at 1.65 Å, 3 O at 1.98 to 2.10 Å and 2 O at 2.32 to 2.47 Å from its middle. In all, the count of empty sites is 1, and that of guests and atoms off their own sites 4. The host's other largest moves are O by 0.57 Å, O by 0.48 Å, O by 0.34 Å and O by 0.34 Å.", "nearest_atoms_Å": ["O 3.18 0.17 -1.38", "O 1.18 -0.46 -0.51", "Ti -0.43 -0.01 0.21", "Cl -2.79 0.20 0.93", "Ti 2.73 1.91 -1.68", "O 0.75 0.53 1.53", "O -0.99 -1.80 0.22", "O -1.11 0.05 -1.57", "Ti 2.45 -1.64 -1.55", "O -0.88 1.96 0.13", "Ti 2.55 0.12 0.81", "Ti -5.15 0.07 0.69", "Ti -3.00 0.09 3.36", "O -1.18 0.07 3.21", "O -4.94 0.07 2.62"]}, "Bader_charges_and_volumes_in_r²SCAN": "Cl -0.65 e and 22.0 Å³; Ti +2.28 e and 7.0 Å³; O -1.11 e and 12.5 Å³; the perfect host's O -1.19 e and 13.6 Å³; the perfect host's Ti +2.37 e and 6.9 Å³", "elastic_dipole_eV": {"r²SCAN": [21.5, 10.5, 22.3, -1.4, 1.7, 2.6], "HSE06": [23.2, 12.0, 24.3, -1.4, 1.7, 2.5], "PBEsol": [18.9, 9.6, 18.9, -1.5, 1.7, 2.5]}, "relaxation_volume_Å3": {"r²SCAN": 17.0, "HSE06": 17.3, "PBEsol": 15.5}, "relaxation_volume_with_the_Fermi_level_at_the_conduction_band_Å3": {"r²SCAN": 17.6, "HSE06": 17.5, "PBEsol": 16.7}}, "saddle": {"charge": -1, "net_spin_μB": 0, "structure_in_r²SCAN": {"point_group_within_0.1_Å": "1", "in_words": "One Cl has 3 Ti at 2.34 to 2.46 Å and 4 O at 2.58 to 2.73 Å, and lies 0.72 Å from a site of O, which in the perfect crystal has 3 neighbours at a mean 1.95 Å. One O has 1 Ti at 1.84 Å, 1 Ti at 2.04 Å and 1 Ti at 2.20 Å, and lies 0.80 Å from a site of O, which in the perfect crystal has 3 neighbours at a mean 1.95 Å. One O lies between the sites, with 1 Ti at 1.81 Å and 1 Ti at 1.97 Å. The host's other largest moves are Ti by 0.49 Å, O by 0.35 Å, O by 0.34 Å and O by 0.32 Å.", "nearest_atoms_Å": ["O 0.38 -0.96 -0.02", "O -1.80 -0.64 0.50", "Cl 1.42 1.60 -0.49", "Ti -0.80 0.69 -0.20", "Ti -0.35 -2.62 -0.35", "Ti -0.54 -0.94 1.98", "Ti 3.64 0.89 -0.31", "O -2.47 1.21 -0.93", "Ti 1.42 0.90 -2.84", "O -0.75 2.86 0.13", "O 3.68 2.87 0.10", "O -0.44 0.77 -2.27", "O 3.36 0.90 -2.27"]}, "Bader_charges_and_volumes_in_r²SCAN": "Cl -0.61 e and 19.3 Å³; O -1.11 e and 12.3 Å³; O -1.04 e and 11.4 Å³", "elastic_dipole_eV": {"r²SCAN": [19.1, 9.2, 14.3, 3.0, 0.4, -1.7], "HSE06": [20.8, 10.4, 15.2, 2.9, 0.2, -1.8], "PBEsol": [16.3, 7.8, 12.1, 3.0, 0.8, -1.5]}, "relaxation_volume_Å3": {"r²SCAN": 12.1, "HSE06": 12.2, "PBEsol": 10.7}, "relaxation_volume_with_the_Fermi_level_at_the_conduction_band_Å3": {"r²SCAN": 12.6, "HSE06": 12.5, "PBEsol": 11.9}}, "hop": {"largest_moves_between_its_ends": "O by (-0.7, 0.8, 0.7) Å and O by (-0.6, -0.1, 0.8) Å", "barrier_eV": {"r²SCAN": 0.59, "HSE06": 0.62, "PBEsol": 0.54}, "migration_dipole_eV": {"r²SCAN": [3.1, -6.8, -8.0, 3.0, 0.4, -1.7], "HSE06": [3.3, -7.2, -9.1, 2.9, 0.2, -1.8], "PBEsol": [2.1, -6.5, -6.8, 3.0, 0.8, -1.5]}, "migration_volume_Å3": {"r²SCAN": -5.0, "HSE06": -5.1, "PBEsol": -4.8}, "slopes_of_the_barrier": {"meV_per_%_of_biaxial_strain": {"(0 0 1)": {"r²SCAN": -79, "HSE06": -88, "PBEsol": -62}}, "meV_per_%_of_strain_under_uniaxial_stress": {"[1 0 0]": {"r²SCAN": -91, "HSE06": -98, "PBEsol": -75}, "[0 1 0]": {"r²SCAN": 27, "HSE06": 28, "PBEsol": 24}}}, "classical_rates_with_an_assumed_prefactor_of_1e13_per_s": {"at_400_°C": {"log10_of_hops_per_s": {"r²SCAN": 8.6, "HSE06": 8.4, "PBEsol": 9.0}, "factor_at_1_GPa_of_pressure": {"r²SCAN": 1.7, "HSE06": 1.7, "PBEsol": 1.7}, "range_of_the_methods_in_decades": 0.6}}}, "agreement_of_the_methods": "Each of the defect's volumes and slopes has 3 methods. Of the 8 that aren't close to zero, they agree on every sign, and their range is a median 12% of the largest size.", "series_in_r²SCAN": {"hydrostatic_pressure": {"volume_change_%": [-1.5, 0.0, 1.5], "pressure_GPa": [2.9, 0.0, -2.78], "lowest_form": {"mean_distance_from_Cl_to_its_3_nearest_Ti_Å": [2.415, 2.432, 2.447]}, "saddle": {"mean_distance_from_Cl_to_its_3_nearest_Ti_Å": [2.396, 2.406, 2.416]}, "barrier_eV": [0.506, 0.588, 0.682]}, "biaxial_strain_on_(0 0 1)": {"strain_%": [-2.0, -1.0, 0.0, 1.0, 2.0], "stress_GPa": [-5.89, -2.97, 0.0, 3.04, 6.17], "volume_change_per_unit_strain": 0.54, "lowest_form": {"mean_distance_from_Cl_to_its_3_nearest_Ti_Å": [2.425, 2.428, 2.432, 2.435, 2.424]}, "saddle": {"mean_distance_from_Cl_to_its_3_nearest_Ti_Å": [2.415, 2.409, 2.406, 2.409, 2.414]}, "barrier_eV": [0.702, 0.661, 0.588, 0.515, 0.527]}, "uniaxial_stress_along_[1 0 0]_unless_another_is_named": {"strain_%": [-1.0, 0.0, 1.0], "stress_GPa": [-2.46, 0.0, 2.42], "volume_change_per_unit_strain": 0.22, "lowest_form": {"direction": ["[0 1 0]", null, "[1 0 0]"], "mean_distance_from_Cl_to_its_3_nearest_Ti_Å": [2.439, 2.432, 2.443]}, "saddle": {"direction": ["[0 1 0]", null, "[1 0 0]"], "mean_distance_from_Cl_to_its_3_nearest_Ti_Å": [2.407, 2.406, 2.408]}, "barrier_eV": [0.625, 0.588, 0.563]}}, "run_times": ["r²SCAN relaxation and search for lower states of the perfect supercell, in the DFT code (162 atoms): 199 s on 8 vCPUs (AMD EPYC).", "r²SCAN relaxation and search for lower states, in the DFT code, 2 runs (163 atoms): 319 to 561 s each on 8 vCPUs (AMD EPYC, Intel Xeon).", "r²SCAN relaxations and searches for lower states under strain of the perfect supercell, in the DFT code, 4 runs (162 atoms): 384 to 749 s each on 8 vCPUs (AMD EPYC).", "r²SCAN relaxations and searches for lower states under strain, in the DFT code (163 atoms): 1,967 s on 8 vCPUs (AMD EPYC).", "r²SCAN saddle search and search for lower states, in the DFT code (163 atoms): 1,036 s on 8 vCPUs (AMD EPYC).", "r²SCAN saddle searches and searches for lower states under strain, in the DFT code (163 atoms): 2,921 s on 8 vCPUs (AMD EPYC).", "HSE06 relaxation and search for lower states of the perfect supercell, in the DFT code (162 atoms): 39 s on one H200.", "HSE06 relaxation and search for lower states, in the DFT code (163 atoms): 35 s on one H200.", "HSE06 saddle search and search for lower states, in the DFT code (163 atoms): 40 s on one H200.", "PBEsol relaxation and search for lower states of the perfect supercell, in the DFT code (162 atoms): 100 s on 8 vCPUs (AMD EPYC).", "PBEsol relaxation and search for lower states, in the DFT code (163 atoms): 259 s on 8 vCPUs (Intel Xeon).", "PBEsol saddle search and search for lower states, in the DFT code (163 atoms): 184 s on 8 vCPUs (Intel Xeon)."]}